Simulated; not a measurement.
{"material": "amorphous InGaZnO₄", "defect": "interstitial Zn", "method": "These results are calculated by density functional theory, in the hybrid HSE06 unless a key names another functional. The film is modelled by 6 periodic cells, with no surface, which were chosen from 8 for a low energy and a wide gap. First the learned potential PET-MAD-S 1.6 quenched them from the melt at about 60 K/ps, with springs to keep hot anions from pairing. r²SCAN then aged each by keeping whichever of over 100 local disturbances lowered it, and r²SCAN+rVV10 relaxed it to zero stress. Plain r²SCAN then relaxed its atoms once more. Each site is a random hollow of a cell. The film only relaxes about the defect, and isn't melted or annealed with it. The search can move the defect by a bond or more, and to another place at each charge. Our plane-wave PAW DFT code relaxed each charge at fixed volume and spin, first in r²SCAN (500 eV) from distorted starts and from the neighbouring charges' structures, and then in HSE06 (450 eV) from the best of those, at the k-point (¼, ¼, ¼), with Γ too for the band edges. Spin–orbit coupling and zero-point motion are left out. Charged cells have Kumagai and Oba's correction, and vertical levels that of Gake et al., both in our own code, with the film's dielectric constants from perturbation theory in r²SCAN, at Γ in one to three of its cells.", "known_error": "In our tests, mostly on vacancies, H and main-group guests in oxides and nitrides, a site's thermodynamic level in HSE06 moved by 0.05 eV in VASP at the same structures (root mean square), by 0.2 in a cell four times as large, and by 0.2 with 60% more starts, which moved a mean of six sites by 0.1. Most hardly moved, and a few by 1 eV or more. Those starts moved HSE06's vertical levels by 0.4 eV, and formation energies in both HSE06 and r²SCAN by 0.2, apart from two sites in Si₃N₄. Where we compared them, HSE06's gaps of such cells lay from about 1.5 eV under measured ones (SiO₂ and AlN) to about 1 over (Nb₂O₅), so whether a level near an edge is in a real film's gap isn't settled.", "check_against_measurements": "In HSE06, eleven vertical levels in amorphous oxides were 0.9 eV from measured absorption, photoemission and detrapping energies (root mean square), which misses our bar of 0.6, though an absorption also has the attraction that these leave out. The error in a change was 1.2 eV, against 2.1 for predicting none. HSE06's thermodynamic levels in two silicate glasses failed against redox potentials in melts: under 80% of pairs were in order, and changes were worse than predicting none. A melt compensates each charge and these cells don't, and the errors follow the defect's charge, by about 1 eV for each unit.", "definitions": "A level is the Fermi level at which two relaxed charges are equal in energy, whatever barrier lies between them. A vertical level keeps the atoms of its first charge, and has no attraction between electron and hole. Each method's edges are its own highest filled and lowest empty levels of the same cell with nothing added. They can be tail states, and they and the film's own traps can lie on the miscoordinated atoms that a fast quench leaves. U is the level at which a charge gains an electron less that at which it loses one. It is given only at sites where every carrier is on or beside the defect, so its mean needn't be the difference of the mean levels. A carrier counts as spread if under about half of it lies in a sphere of 15 atoms' volume. So small a cell can't hold a shallow, hydrogen-like state. A state with no unpaired electron is spin-restricted. Each method has its own state of each charge, which is the lowest that it found, except that one with a spread carrier has to be 0.7 eV lower to count, and one with a carrier trapped elsewhere 0.5 eV. Charges that weren't tried can be lower, as the film itself can trap further carriers. A bond is any contact within 0.45 Å of the covalent radii's sum that no third atom bridges at over 80°. Formation energies have the Fermi level at the method's own valence edge, and exchange atoms with hcp Zn. They leave out what the glass itself gained, where undoing the defect shows a gain. An atom's spin or share is that in its Voronoi cell.", "charges_tried": ["+2", "+1", "0"], "site": "3 of 6", "place_angstrom": [7.63, 7.85, 10.03], "the_host_cells_atoms_by_number_of_bonds_in_r2scan": {"Ga": {"4": 9, "5": 6}, "In": {"5": 5, "6": 10}, "O": {"3": 24, "4": 36}, "Zn": {"4": 10, "5": 5}}, "structure_before_relaxing_made_from_the_r2scan_host": {"lattice_angstrom": [[11.193, -0.262, -0.136], [-0.263, 10.803, -0.078], [-0.131, -0.079, 10.673]], "positions_angstrom": {"Ga1": [0.13, 7.38, 0.63], "Ga2": [2.57, 9.74, 6.59], "Ga3": [3.86, 1.04, 4.49], "Ga4": [5.54, 6.13, 0.78], "Ga5": [6.96, 1.76, 7.5], "Ga6": [9.32, 9.32, 11.38], "Ga7": [7.17, 3.53, 2.09], "Ga8": [4.3, 9.15, 3.38], "Ga9": [9.48, 0.46, 6.67], "Ga10": [1.56, 3.1, 3.45], "Ga11": [9.74, 8.74, 3.86], "Ga12": [3.21, 8.13, 0.65], "Ga13": [6.94, 7.1, 3.56], "Ga14": [5.36, 2.3, 10.32], "Ga15": [8.97, 8.47, 6.85], "In16": [2.09, 1.77, 6.79], "In17": [7.76, 2.2, 4.61], "In18": [4.68, 3.79, 7.03], "In19": [1.55, 6.71, 3.29], "In20": [4.29, 6.9, 5.77], "In21": [10.52, 3.91, 1.05], "In22": [4.56, 4.21, 3.6], "In23": [0.8, 10.43, 9.0], "In24": [10.08, 5.67, 8.34], "In25": [3.47, 1.12, 1.37], "In26": [7.38, 5.16, 6.05], "In27": [1.71, 4.87, 6.41], "In28": [4.36, 10.01, 8.98], "In29": [6.05, 9.75, 5.97], "In30": [10.47, 2.58, 8.89], "O31": [6.67, 5.79, 10.16], "O32": [5.87, 8.57, 9.52], "O33": [6.16, 5.68, 4.44], "O34": [0.9, 1.2, 2.87], "O35": [2.98, 0.22, 8.07], "O36": [9.38, 7.53, 10.98], "O37": [10.04, 7.03, 6.79], "O38": [8.85, 4.21, 4.88], "O39": [2.71, 8.86, 9.72], "O40": [5.22, -0.16, 4.45], "O41": [5.42, 5.82, 7.2], "O42": [2.51, 4.77, 2.8], "O43": [8.6, 4.72, 1.95], "O44": [3.66, 4.84, 5.39], "O45": [9.15, 9.92, 8.02], "O46": [8.77, 7.16, 3.83], "O47": [5.62, 4.69, 1.85], "O48": [3.22, 7.77, 4.12], "O49": [0.42, 6.83, 9.6], "O50": [-0.2, 3.56, 3.12], "O51": [3.35, 2.34, 3.22], "O52": [8.77, 1.85, 7.92], "O53": [-0.13, 6.12, 1.99], "O54": [9.45, 4.27, 9.84], "O55": [0.45, 5.91, 4.91], "O56": [8.03, 5.49, 7.95], "O57": [7.86, 10.2, 0.2], "O58": [9.86, 1.55, 5.19], "O59": [4.2, 8.91, 6.79], "O60": [9.37, 9.59, 5.44], "O61": [5.9, 2.95, 8.68], "O62": [3.92, 3.08, 0.32], "O63": [7.15, 2.77, 0.35], "O64": [11.04, 4.04, 7.35], "O65": [5.83, 8.32, 4.36], "O66": [7.58, 0.6, 5.98], "O67": [0.3, 1.29, 7.91], "O68": [6.65, 3.17, 6.26], "O69": [9.58, 9.92, 2.47], "O70": [3.78, 6.37, 0.36], "O71": [10.19, 1.86, 0.18], "O72": [6.25, 0.13, 8.1], "O73": [2.97, 10.47, 2.74], "O74": [1.63, 8.0, 1.54], "O75": [8.46, 1.89, 2.61], "O76": [1.28, 3.08, 5.32], "O77": [-0.26, 9.97, 10.75], "O78": [1.03, 9.05, 7.35], "O79": [1.89, 1.07, 10.51], "O80": [2.33, 6.77, 6.89], "O81": [4.07, 2.02, 6.03], "O82": [2.71, 3.54, 7.93], "O83": [0.37, 8.59, 4.12], "O84": [4.63, 8.82, 1.57], "O85": [7.16, 8.22, 7.02], "O86": [6.14, 2.79, 3.45], "O87": [6.78, 7.31, 1.72], "O88": [5.08, 0.62, 0.07], "O89": [1.14, 3.99, 0.0], "O90": [2.34, 0.1, 5.33], "Zn91": [9.83, 5.36, 3.58], "Zn92": [2.28, 2.82, 9.67], "Zn93": [7.39, 9.79, 8.87], "Zn94": [10.49, 3.36, 5.53], "Zn95": [0.44, 1.03, 1.0], "Zn96": [2.74, 4.76, 0.84], "Zn97": [8.29, 6.26, 0.84], "Zn98": [6.44, 6.92, 8.48], "Zn99": [6.34, 9.05, 0.74], "Zn100": [7.48, 4.16, 9.4], "Zn101": [1.2, 10.24, 3.52], "Zn102": [8.39, 1.27, 0.77], "Zn103": [10.22, 1.29, 3.25], "Zn104": [0.48, 7.66, 5.94], "Zn105": [1.86, 7.53, 8.55], "Zn106": [7.63, 7.85, 10.03]}}, "gap_in_hse06_ev": 2.7, "gap_in_r2scan_ev": 1.5, "levels": [{"charges": "+2/+1", "above_valence_edge_in_hse06_ev": null, "below_conduction_edge_in_hse06_ev": null, "notes_on_hse06": ["Here there is no value, as a carrier is spread over the cell at charge +1."]}, {"charges": "+1/0", "above_valence_edge_in_hse06_ev": null, "below_conduction_edge_in_hse06_ev": null, "notes_on_hse06": ["Here there is no value, as a carrier is spread over the cell at charge +1 and 0."]}], "states_in_hse06": [{"charge": "+2", "unpaired_electrons": 0, "lowest_of_the_charges_tried_at_fermi_levels": "throughout the gap", "formation_energy_in_r2scan_ev": -3.65, "correction_included_in_hse06_ev": 0.71, "bonds_of_the_added_Zn": "O at 2.02, O at 2.04, O at 2.05, O at 2.06, O at 2.10 Å", "Zn_atoms_that_moved_over_1.2_angstrom_and_may_have_moved_the_defect": 2, "unpaired_electrons_tried_in_either_method": [0], "starts": {"HSE06": 1, "r²SCAN": 9}, "largest_force_ev_per_angstrom": 0.014, "relaxed_positions_of_atoms_that_moved_over_0.15_angstrom": {"Ga1": [0.06, 7.22, 0.68], "Ga4": [5.42, 6.45, 0.87], "Ga7": [7.0, 3.74, 2.03], "Ga8": [4.32, 8.99, 3.34], "Ga9": [9.34, 0.38, 6.54], "Ga12": [2.93, 8.75, 0.87], "In20": [4.45, 6.89, 5.8], "In26": [7.62, 5.17, 6.06], "O31": [6.59, 5.89, 10.26], "O33": [6.21, 5.82, 4.71], "O39": [2.62, 9.02, 9.77], "O40": [5.11, -0.21, 4.24], "O41": [5.22, 5.82, 7.54], "O47": [5.56, 5.04, 2.03], "O55": [0.66, 6.0, 5.09], "O66": [7.48, 0.64, 5.86], "O67": [0.46, 1.38, 8.02], "O70": [3.79, 6.17, 0.0], "O73": [2.88, 10.11, 2.22], "O74": [1.63, 7.71, 1.51], "O80": [2.6, 6.54, 7.44], "O82": [2.84, 3.59, 7.99], "O84": [4.62, 8.34, 1.53], "O85": [7.04, 8.15, 6.92], "O87": [6.9, 7.45, 1.79], "Zn98": [3.77, 5.88, 8.84], "Zn104": [0.28, 7.75, 5.88], "Zn105": [1.65, 7.66, 8.65], "Zn106": [6.54, 6.98, 8.53]}}, {"charge": "+1", "unpaired_electrons": 1, "carriers": "some spread over the cell", "bonds_of_the_added_Zn": "O at 2.02, O at 2.04, O at 2.05, O at 2.06, O at 2.10 Å", "Zn_atoms_that_moved_over_1.2_angstrom_and_may_have_moved_the_defect": 2, "atoms_with_most_spin": [{"atom": "In25", "spin": 0.02, "from_the_added_atom_angstrom": 6.9, "bonds": "O at 2.09, O at 2.14, O at 2.15, O at 2.16, O at 2.20 Å"}], "unpaired_electrons_tried_in_either_method": [1], "starts": {"HSE06": 2, "r²SCAN": 23}, "largest_force_ev_per_angstrom": 0.011, "relaxed_positions_of_atoms_that_moved_over_0.15_angstrom": {"Ga1": [0.06, 7.23, 0.69], "Ga4": [5.42, 6.46, 0.87], "Ga7": [7.0, 3.75, 2.04], "Ga8": [4.32, 9.0, 3.35], "Ga9": [9.36, 0.4, 6.56], "Ga12": [2.93, 8.75, 0.87], "In20": [4.44, 6.9, 5.82], "In26": [7.61, 5.18, 6.06], "O31": [6.58, 5.88, 10.27], "O33": [6.2, 5.83, 4.71], "O39": [2.61, 9.02, 9.77], "O40": [5.12, -0.2, 4.24], "O41": [5.23, 5.82, 7.55], "O47": [5.56, 5.04, 2.03], "O55": [0.65, 6.0, 5.09], "O67": [0.42, 1.35, 7.99], "O70": [3.78, 6.18, 0.01], "O73": [2.88, 10.1, 2.23], "O74": [1.62, 7.72, 1.51], "O80": [2.61, 6.55, 7.44], "O84": [4.62, 8.34, 1.54], "O85": [7.05, 8.15, 6.91], "O86": [6.13, 2.95, 3.45], "O87": [6.91, 7.46, 1.79], "Zn98": [3.78, 5.87, 8.84], "Zn104": [0.28, 7.75, 5.88], "Zn105": [1.65, 7.67, 8.65], "Zn106": [6.55, 6.98, 8.54]}}, {"charge": "0", "unpaired_electrons": 0, "carriers": "some spread over the cell", "bonds_of_the_added_Zn": "O at 2.02, O at 2.03, O at 2.05, O at 2.07, O at 2.09 Å", "Zn_atoms_that_moved_over_1.2_angstrom_and_may_have_moved_the_defect": 2, "other_minima": [{"uncorrected_energy_over_this_in_hse06_ev": 0.96, "unpaired_electrons": 2}], "unpaired_electrons_tried_in_either_method": [0, 2], "starts": {"HSE06": 2, "r²SCAN": 43}, "largest_force_ev_per_angstrom": 0.014, "relaxed_positions_of_atoms_that_moved_over_0.15_angstrom": {"Ga1": [0.06, 7.24, 0.7], "Ga4": [5.44, 6.4, 0.89], "Ga7": [7.06, 3.66, 2.08], "Ga8": [4.33, 9.0, 3.35], "Ga12": [2.95, 8.73, 0.87], "In20": [4.45, 6.89, 5.81], "In26": [7.61, 5.18, 6.07], "O33": [6.2, 5.83, 4.7], "O39": [2.61, 9.01, 9.77], "O40": [5.14, -0.19, 4.23], "O41": [5.25, 5.82, 7.54], "O47": [5.6, 4.98, 2.02], "O53": [-0.18, 6.04, 2.1], "O55": [0.66, 5.99, 5.09], "O70": [3.8, 6.18, 0.02], "O73": [2.87, 10.1, 2.21], "O74": [1.64, 7.69, 1.5], "O78": [1.06, 8.95, 7.22], "O80": [2.63, 6.53, 7.46], "O84": [4.63, 8.34, 1.55], "O85": [7.07, 8.16, 6.91], "O87": [6.91, 7.43, 1.79], "O90": [2.44, 0.09, 5.2], "Zn98": [3.83, 5.92, 8.85], "Zn104": [0.27, 7.74, 5.87], "Zn105": [1.65, 7.66, 8.65], "Zn106": [6.57, 6.98, 8.53]}}]}